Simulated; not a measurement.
{"formula": "BaLa5S6", "space_group": "C2/m", "property": "Bader charges", "method": {"name": "r²SCAN+rVV10, with Bader's analysis of the density", "program": "our DFT code", "known_error": "In our tests on over 100 crystals, our DFT code's and VASP's mean charges of an element differed by 0.01 e in the median, and by about 0.3 e at most, in perchlorates, where our DFT code's match a calculation with all the electrons."}, "notes": ["A Bader charge is not an oxidation state: in a salt it's usually smaller, and in an alloy it also counts how the atoms share the space.", "Our own script averages the atoms' charges, and gives any maximum of the density on a bond between two like atoms of a non-metal or metalloid to those atoms.", "Electrons between the atoms, as in an electride, count as an atom's unless the density has a maximum there."], "structure": {"cell": {"a": 7.273, "b": 12.591, "c": 7.275, "beta": 109.49}, "sites": [["Ba", "2a", 0, 0, 0], ["La", "2d", 0, 0.5, 0.5], ["La", "4g", 0, 0.333, 0], ["La", "4h", 0, 0.1632, 0.5], ["S", "4i", 0.2592, 0, 0.7463], ["S", "8j", 0.242, 0.3281, 0.7418]], "relaxed_in": "r²SCAN+rVV10", "starting_structure": "a calculated one from the Alexandria database"}, "values": {"mean_charges_e": {"Ba": 1.24, "La": 1.61, "S": -1.55}, "mean_basin_volumes_Å3": {"Ba": 25.3, "La": 22.9, "S": 29.0}}, "ground_state": {"method": "r²SCAN+rVV10", "program": "our DFT code", "energy_above_hull_meV_per_atom": 31, "magnetic_order": "none"}, "run_times": {"this_property": ["Our DFT code, r²SCAN+rVV10 single point with Bader charges (12 atoms, 288 k-points): 18 s on 16 vCPUs (AMD EPYC)."]}}